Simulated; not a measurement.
{"formula": "SrNi2Rh3", "space_group": "P6/mmm", "property": "surface energy and work function", "of": {"face": "(0 0 0 1)", "termination": "half a plane of SrNi2, with 3 Rh at 1.99 Å beneath it as cut"}, "method": {"name": "r²SCAN on a slab", "program": "dft"}, "notes": ["The cut leaves half of one plane on each side, and a face that ends in a whole plane can have very different values.", "The cut breaks 24.8 Ni–Rh (2.51 Å), 24.8 Sr–Rh (3.31 Å), 12.4 Sr–Ni (3.05 Å) and 4.1 Ni–Ni (3.05 Å) bonds per nm², for the two new faces together.", "The slab is bare and stoichiometric. A learned potential (PET-OMat) chose its cut and starting positions, from which r²SCAN relaxed it, with its middle held."], "caution": "Some of these results are doubtful; see the notes after them.", "structure": {"cell": {"a": 5.289, "c": 3.977}, "sites": [["Sr", "1a", 0, 0, 0], ["Ni", "2c", "1/3", "2/3", 0], ["Rh", "3g", 0.5, 0, 0.5]], "relaxed_in": "r²SCAN", "starting_structure": "a calculated one from the Alexandria database", "slab": {"atoms": 36, "thickness_A": 11.9, "surface_cell": {"a": 5.29, "b": 9.16, "gamma": 90.0}}}, "values": {"surface_energy_J_per_m2": null, "work_function_eV": null}, "ground_state": {"method": "r²SCAN", "program": "dft", "energy_above_hull_meV_per_atom": 58, "magnetic_order": "antiferromagnetic", "kind_of_order_is_decided_in_this_method": false}, "notes_on_the_results": {"notes": ["Those differ slightly, which adds to the error of any difference between the runs, and can by itself fail a check.", "The slab, or the cell that it's set against, may not have kept the crystal's state of spins and orbitals. So its figures are unreliable, and none is given as a value.", "The remaining notes are on the crystal's structure and ground state.", "The magnetic order is undecided, since the lowest states are too close to rank with confidence. DFT often gives a metal weak moments that the real one lacks, so this one's may not be real."], "on_the_method": {"known_error": "None applies, since it gives no value."}}, "run_times": {"this_property": ["The learned potential PET-OMat, first guess at the structure, which DFT may not use (6 atoms): 8 s on 4 vCPUs (Intel Xeon).", "The learned potential PET-OMat, screening and relaxations of candidate slabs, 3 runs (at most 96 atoms): from 33 s (1 face) to 3.0 min (12 faces) on 16 vCPUs (Intel Xeon), summing to 4.4 min.", "r²SCAN relaxation in a fixed cell, with its SCF unconverged, 3 runs (spin-polarised, cell with vacuum): from 16 min (18 atoms, 70 k-points, 2 steps) to 77 min (36 atoms, 28 k-points) on 16 vCPUs (Intel Xeon), summing to 2.6 h.", "r²SCAN relaxation in a fixed cell (18 atoms, 70 k-points, spin-polarised, cell with vacuum, 6 steps): 79 min on 16 vCPUs (Intel Xeon).", "r²SCAN relaxation in a fixed cell, 2 runs (spin-polarised, cell with vacuum): 1.8 h (36 atoms, 28 k-points, 4 steps) and 4.5 h (48 atoms, 24 k-points, 7 steps) on 32 vCPUs (Intel Xeon).", "r²SCAN single point, 9 runs (spin-polarised): from 78 s (6 atoms, 2,662 k-points) to 17 min (48 atoms, 54 k-points, cell with vacuum) on 16 vCPUs (Intel Xeon), summing to 54 min.", "r²SCAN single point, 2 runs (6 atoms, spin-polarised): 1.7 min (2,057 k-points) and 7.5 min (2,310 k-points) on 4 vCPUs (Intel Xeon).", "r²SCAN relaxation in a fixed cell, 3 runs (spin-polarised, cell with vacuum): from 1.8 min (18 atoms, 49 k-points, 4 steps) to 20 min (48 atoms, 24 k-points, 8 steps) on 16 vCPUs (Intel Xeon), summing to 26 min.", "Together these used 289 vCPU-hours.", "These runs were for 6 cuts of its faces together."]}}